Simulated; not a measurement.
{"formula": "Y2Ir3Al9", "space_group": "C2/c", "property": "electric field gradients and quadrupole couplings", "method": {"name": "r²SCAN", "program": "dft", "known_error": "In our tests on 74 crystals, 83 quadrupole couplings of various elements lay typically 10% from the measured ones, and within 25% four times in five, though small ones can be far off."}, "notes": ["Spin–orbit coupling is left out, which can move the gradients at and beside Ir. In our tests it moved some heavy elements' by next to nothing, and Bi's in Bi₂Se₃ by over half."], "caution": "Some of these results are doubtful; see the notes after them.", "values": {"sites": null}, "structure": {"cell": {"a": 13.074, "b": 7.508, "c": 10.407, "beta": 114.72}, "sites": [["Y", "8f", 0.1688, 0.0834, 0.2494], ["Ir", "4c", 0.25, 0.25, 0], ["Ir", "8f", 0.0859, 0.2422, 0.5004], ["Al", "4e", 0, 0.3712, 0.25], ["Al", "8f", 0.0591, 0.0844, 0.9265], ["Al", "8f", 0.1003, 0.416, 0.0528], ["Al", "8f", 0.1038, 0.3155, 0.7479], ["Al", "8f", 0.2253, 0.4171, 0.4294]], "relaxed_in": "r²SCAN", "starting_structure": "a calculated one from the Alexandria database"}, "ground_state": {"method": "r²SCAN", "program": "dft", "energy_above_hull_meV_per_atom": 0, "magnetic_order": "none"}, "notes_on_the_results": {"notes": ["The gradients are for atoms at rest. Vzz is the tensor's principal value of largest size, in 10²¹ V/m², and η its asymmetry. C_Q is the size of eQVzz/h, for ¹⁹¹Ir, which has spin 3/2 and Q = +816 mb (Stone, IAEA, INDC(NDS)-0833, 2021). A site's number counts its element's sites in the structure's order. None is given as a value, since a gradient at Ir didn't settle.", "At Ir1, Vzz = −5.34 at 27° to its shortest bond (to Al) and η = 0.13, so ¹⁹¹Ir has C_Q = 105 MHz and its NQR line at 52.8 MHz. A coarser mesh of k-points changes it by 13%.", "The gradient at Ir2 didn't settle, since its Vzz of about +2.11 changes by 0.64 on a coarser mesh of k-points.", "By Löwdin's projections, Ir1's d orbitals hold 8.18 electrons, and dxy + dx²−y² − (dxz + dyz)/2 − dz² is 0.00, with z along the axis of Vzz. These counts move charge from anions to cations, so they compare only between sites with like neighbours, and to about 0.03 electron. A positive imbalance makes Vzz more positive, but uneven p orbitals, which aren't counted, often outweigh it.", "Vzz at other sites: Y −1.43, Al1 +2.09 (with η = 0.97, so of unsure sign), Al2 +2.29, Al3 +4.08, Al4 +1.99 (with η = 0.98, so of unsure sign), Al5 +2.27.", "At another element's site that isn't called unsure, a coarser mesh of k-points may change the gradient by up to a quarter, or by 0.04 × 10²¹ V/m² where it is small."]}, "run_times": {"this_property": ["r²SCAN single point with electric field gradients, 2 runs (28 atoms, 800 eV cutoff): 85 s (144 k-points) and 3.5 min (240 k-points) on 16 vCPUs (Intel Xeon).", "r²SCAN single point (28 atoms, 192 k-points): 39 s on 16 vCPUs (Intel Xeon).", "Together these used 90 vCPU-minutes."]}}